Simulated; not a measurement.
{"formula": "BiAuO3", "space_group": "Cmcm", "property": "refractive index and optical absorption", "method": {"name": "r²SCAN by independent particles, moved to HSE06's gap, without excitons, local fields, phonons or spin–orbit coupling", "program": "dft", "known_error": "In our tests on 54 crystals with direct gaps over 1.2 eV, it missed the refractive index measured below the gap by 3% on average, while Abbe numbers were about a quarter too high, and absorption near the edge was often only half the measured."}, "notes": ["Coordinates of k are in the reciprocal axes of the conventional cell.", "The remaining notes are on the crystal's structure and ground state.", "The ground state's two gaps alone don't show whether spin–orbit coupling has inverted the bands."], "caution": "Some of these results are doubtful; see the notes after them.", "structure": {"cell": {"a": 3.903, "b": 6.697, "c": 11.576}, "sites": [["Bi", "4a", 0, 0, 0], ["Au", "4c", 0, 0.3428, 0.25], ["O", "4c", 0, 0.9185, 0.25], ["O", "8f", 0, 0.3354, 0.0787]], "relaxed_in": "r²SCAN", "starting_structure": "a calculated one from the Alexandria database"}, "values": {"refractive_index_at_long_wavelengths": 2.73, "electronic_permittivity": 7.48, "refractive_index_at_589_nm": 3.2, "refractive_index_at_589_nm_by_polarisation": {"along a": 4.15, "along b": 2.47, "along c": 2.72}, "birefringence_at_long_wavelengths": 0.933, "birefringence_at_589_nm": 1.684, "abbe_number": null, "onset_of_direct_absorption_at_1_per_μm_eV": 2.32, "onset_above_band_gap_eV": 1.48, "onset_of_direct_absorption_at_10_per_μm_eV": 2.45, "direct_absorption_at_589_nm_per_μm": 0.11, "efficiency_of_an_ideal_solar_cell_0.5_μm_thick_by_direct_absorption_percent": 4.8}, "ground_state": {"method": "r²SCAN", "program": "dft", "energy_above_hull_meV_per_atom": 111, "magnetic_order": "none"}, "notes_on_the_results": {"notes": ["Every transition is moved up by 0.90 eV, which makes the least direct gap 1.51 eV, as in HSE06. The band gap in HSE06 is 0.84 eV, and without phonons nothing is absorbed between the two.", "The transition across r²SCAN's least direct gap, at the zone-boundary point k = (0, 1, 0), is forbidden or nearly so: its Kane energy 2|p|²/m is under 0.01 eV. The first transition at that point whose mean Kane energy is 1 eV or more lies 1.26 eV higher.", "Direct absorption that is under 1 per μm, but can still matter in a thick piece, begins at the least direct gap of 1.51 eV.", "Some polarisation reaches 1 per μm at 2.31 eV, and at 2.57 eV all of them do, a spread of 0.26 eV. By axis, it is first reached at 2.31 eV along a, 2.47 eV along b and 2.57 eV along c.", "Up to 9 eV, the mean ε₂, smoothed by 0.1 eV, has 5 peaks, of which the lowest in energy and the most prominent are 9.0 at 2.8 eV, 6.9 at 4.3 eV, 9.5 at 6.0 eV and 5.8 at 7.5 eV.", "Light of 589 nm lies above the direct gap, so the index there is the real part of a complex one, which we haven't tested and which can change fast with the wavelength. The mean index rises by 0.7373 from 656 to 486 nm, for an Abbe number of 3.0, which doesn't count, since the crystal absorbs at or near those wavelengths.", "Sunlight (AM1.5G) offers 52.4 mA/cm² above the band gap of 0.84 eV, of which a film 500 nm thick on a mirror, with no reflection at its front, absorbs 10.1 by direct transitions. With only the radiative loss of a perfect absorber with that gap, a film's efficiency would be 4.8%. With so indirect a gap a real film also absorbs with a phonon's help, as silicon does, and could be far more efficient. That is as uncertain as the absorption near the edge.", "The shift exceeds the gap that it corrects, so the strength of the absorption near the edge is uncertain. If p, d or f levels of Bi and Au form a band edge, spin–orbit coupling mixes them, which can brighten a weak or forbidden transition, though not one that parity forbids, and can shrink the spread between polarisations.", "The onsets share the error of HSE06's gap. In our tests on 27 semiconductors to which it gave under 1 eV, HSE06 missed the measured gap by 0.2 eV on average.", "The remaining notes are on the crystal's structure and ground state.", "Another structure of this formula, one built by analogy with a form of LaAuO₃, in space group Pbcm, lies 105 meV per atom below the crystal.", "In r²SCAN, a gap as narrow as this crystal's is often half the real one, or less."]}, "run_times": {"this_property": ["HSE06 single point with band energies (10 atoms, 96 k-points, bands at 1 k-point): 15 s on 16 vCPUs (Intel Xeon).", "r²SCAN single point with independent-particle optics (10 atoms, 384 k-points, 96-point k-mesh for the optics, 85 bands, k·p interpolation between the k-points): 36 s on 4 vCPUs (AMD EPYC).", "r²SCAN single point with independent-particle optics (10 atoms, 384 k-points, 1 k-point for the optics, 14 empty bands): 12 s on 4 vCPUs (AMD EPYC).", "Together these used 7.2 vCPU-minutes."]}}